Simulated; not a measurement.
{"reaction": "[Hf(OH)₂(H₂O)₆]²⁺ + H₂O₂ ⇌ [Hf(HO₂)(OH)(H₂O)₅]²⁺ + 2 H₂O", "what": "Exchange of hydroxide, oxide or water for H₂O₂, to give Hf(IV) with 1 × peroxide, at a net charge of +2", "ligand": {"name": "peroxide", "as_a_neutral_molecule": "H₂O₂", "SMILES_without_its_movable_protons,_and_with_its_donors_numbered": "[O-:1][O-:2]"}, "about": "An equilibrium in water at 25 °C and infinite dilution, of the sort that decides what wet etches, cleans and polishes dissolve and keep in solution. A complex here has one central atom, and is given in its lowest form found, with whatever number of bound waters that has. Ions and ligands are crossed to fill series, so many of these species would really precipitate, polymerise or react further, or form too slowly to be seen, and none of that is considered.", "series": ["Exchange of hydroxide, oxide or water for H₂O₂, to give M(IV) with 1 × peroxide, at a net charge of +2", "Exchange of hydroxide, oxide or water for L, with a charge of 0, to give Hf(IV) with 1 × L, at a net charge of +2", "Exchange of hydroxide, oxide or water for H₂O₂, to give Hf(IV) with n × peroxide, at a net charge of +2", "Exchange of hydroxide, oxide or water for H₂O₂, to give Hf(IV) with 1 × peroxide, at a net charge of q"], "method": {"solvent": "There are two models of the water, both inside a continuum. The fuller one gives each solute 12 explicit outer waters, beyond any that are bound to its centre. The other has no outer waters. The continuum has no hydrogen bonds, and hydrates small or highly charged ions too weakly, so without outer waters a reaction that neutralises charge is often too favourable by many powers of ten.", "structures": "The learned potential OrbMol-v2, with a cheap continuum and corrections from DFT, searched the number of bound waters, the donors, the protons' places, the shape and the conformation. The lowest forms were then relaxed in B3LYP-D4 by PySCF, in C-PCM water with SMD's radii, with def2-SVP on H to F, def2-TZVP on heavier atoms (less the main groups' f functions), and diffuse functions on N, chalcogens and halogens. They were ranked by their free energy in ωB97M-V, the main method, less 8 kJ/mol for each bound water, which is our estimate of its gain from outer waters. The lowest was given outer waters, as were any close second and any likely form with one or two more bound waters, which may last only among outer ones. The lowest of those was then taken, by that method and the potential's vibrations, or by DFT's own where those were in doubt. It's used in every method. The model with no outer waters uses the form from which that cluster was begun, which needn't be its own lowest. Except under its clusters, a species is described below as it is with no outer waters.", "outer_waters": "The learned potential searched about 250 arrangements of the outer waters on that form, and B3LYP-D4 relaxed the whole of the likeliest cluster in which the solute keeps its protons and ligands. Its vibrations are from one-sided differences of DFT's forces, less the potential's estimate of their anharmonic error. A solute X has the chemical potential of X(H₂O)₁₂, less that of (H₂O)₁₂ at a twelfth of the liquid's concentration. One minimum so stands for the liquid's many arrangements. Bound waters may come off as it relaxes, which leaves more than 12 outer ones, and those further ones are subtracted at water's own chemical potential. The solute's conformation isn't searched again among the waters, so it may keep an inner hydrogen bond that they would really open. A free ligand, or an ion with only water's ligands, usually has the mean of two or three independent searches. Any CCSD(T) value with outer waters is ωB97M-V's, plus what CCSD(T) changes in the reaction without them, in which each proton is for this counted as H₃O⁺ less H₂O. There is none if a species has another form among the waters.", "free_energies": "All methods share the terms for nuclear motion: a rigid rotor with B3LYP-D4's unscaled harmonic vibrations, from differences of its forces, with Grimme's free-rotor entropy for modes under about 100 cm⁻¹. Small imaginary wavenumbers, which waters' nearly free turns often give, count as real. The terms include the spin's multiplicity and the symmetry number, which for a complex and its clusters is that of its donors on the nearest ideal polyhedron, halved if it's chiral and its ligand isn't. A linear complex has the whole molecule's, if that is larger. Other forms, conformers and orbital degeneracy aren't counted. Solutes are at 1 mol/L, and water is the pure liquid.", "stand_ins": "So it searched again, with a closed-shell element standing in for the centre, for the outer waters of [Hf(OH)₂(H₂O)₆]²⁺, and for the outer waters of [Hf(HO₂)(OH)(H₂O)₅]²⁺. DFT relaxed both results with the real element, and the second was taken if it was clearly lower or a new form.", "energies": "Final energies are single points by PySCF, in the def2-TZVPD basis with density fitting, in SMD's continuum of water at 25 °C, with SMD18's radii for Br and I and at least 2 Å for each metal. Elements past Kr have def2's scalar-relativistic core potentials, and there is no other relativity, no spin–orbit coupling and no counterpoise correction. The second continuum is C-PCM, with 1.2 times the van der Waals radii (1.32 Å for H, and at least 2.4 Å for metals) and no surface tensions. The values in a vacuum are on the same structures. There most ions with two or more negative charges don't bind their last electrons, which only the basis holds in. CCSD(T) is a composite estimate of its basis limit in a vacuum, with ωB97M-V's solvation energy added: Hartree–Fock in quadruple zeta, MP2's correlation extrapolated from triple and quadruple zeta (both by PySCF), and Psi4's DLPNO-CCSD(T) less its local MP2 in triple zeta, with its normal cut-offs, but for a tight one on pairs and looser ones on triples. The bases are jun-cc-pV(n+d)Z for H, B to F and Al to Cl, cc-pwCVnZ for the d block, and aug-cc-pwCVnZ less its highest diffuse shell for the heavier p block, with core potentials from Cu on. The d block's outer cores and the heavier p block's d shells are correlated, and other cores are frozen. On 14 small reactions of ours, the local approximation was 0.014 eV (0.6% of their mean size) from canonical CCSD(T) on average, and at most 0.04 eV (3%), and bound every complex a little too weakly.", "water": "With outer waters, a water molecule's chemical potential is the step from (H₂O)₁₂ to (H₂O)₁₃, by the means of about 16 searches of each. Without them, it's that of one molecule in the continuum, at 55.34 mol/L.", "properties": "Charges, spins and Wiberg's bond orders are of ωB97M-V's orbitals in SMD, in intrinsic atomic orbitals that are built on the free atoms' Hartree–Fock orbitals. The frontier levels are that calculation's too, where the lowest empty one is often a diffuse state, and the dipole is about the centre of mass.", "tests": "Of 464 species that were searched again with twice the starts, 13 came out over 14 kJ/mol lower with outer waters, which is 2.5 powers of ten in a constant, and 13 as much higher. The largest fall was 25 kJ/mol. Of 925 searches of outer waters on ions that had several, 1 ended over 25 kJ/mol above their middle one, or the lower of two. Such a stray is left out, but wouldn't be noticed in a complex with a ligand, which nearly always has only one. In 189 reactions with no outer waters, ωB97M-V/def2-QZVPPD was 2.9 kJ/mol from the main method on average (4.2% of their free energies' mean size). In 189 reactions with no outer waters, ωB97M-V by Psi4 was 0.9 kJ/mol from the main method on average (1.3% of their free energies' mean size).", "runs": "The runs below include those on rival forms, whose warnings needn't apply to the forms that are used."}, "results": [{"model": "with 12 outer waters", "equation": "[Hf(OH)₂(H₂O)₆]²⁺ + H₂O₂ ⇌ [Hf(HO₂)(OH)(H₂O)₅]²⁺ + 2 H₂O", "known_error": "We found too few measured constants of this sort to check it. As a rough guide, this is the check of our binding constants. Against 553 binding constants that were measured, or follow from measured constants, ωB97M-V's values with 12 outer waters were 2.5 powers of ten off on average (50% of their mean size), with a mean error of +1.8.", "scatter": "Independent searches of one solute's outer waters scatter by about 6 kJ/mol, which here is a standard deviation of about 1.4 in the value.", "log₁₀ K of exchange": {"ωB97M-V": 4.6, "PBE0-D3(BJ)": 6.0, "r²SCAN-D4": 5.2, "CCSD(T)": 6.0}, "agreement": "The 4 methods agree in sign, and span 1.4, or 30% of ωB97M-V's value. They share the structures and the model of the water, whose errors aren't in that spread."}, {"model": "with no outer waters", "equation": "[Hf(OH)₂(H₂O)₆]²⁺ + H₂O₂ ⇌ [Hf(HO₂)(OH)(H₂O)₅]²⁺ + 2 H₂O", "known_error": "We found too few measured constants of this sort to check it. As a rough guide, this is the check of our binding constants. Against 553 binding constants that were measured, or follow from measured constants, ωB97M-V's values with no outer waters were 9.3 powers of ten off on average (185% of their mean size), with a mean error of +9.3.", "log₁₀ K of exchange": {"ωB97M-V": 3.9, "PBE0-D3(BJ)": 4.7, "r²SCAN-D4": 4.6, "LC-ωPBE-D3(BJ)": 4.4, "CCSD(T)": 5.3}, "agreement": "The 5 methods agree in sign, and span 1.4, or 36% of ωB97M-V's value. They share the structures and the model of the water, whose errors aren't in that spread.", "in_another_continuum": {"ωB97M-V in C-PCM": 3.9}}], "free_energy's_parts_kJ_per_mol": {"ωB97M-V energy in a vacuum": 8.4, "ωB97M-V SMD solvation": -1.1, "B3LYP-D4 nuclear motion, with spin and symmetry": -29.8, "total with no outer waters": -22.4, "ωB97M-V change to the model with outer waters": -3.8, "total with 12 outer waters": -26.3}, "second_search": {"about": "The species were searched again, with twice the starts and other random numbers, and their outer waters once more. The record's other values are the first search's.", "equation": "[Hf(OH)₂(H₂O)₅]²⁺ + H₂O₂ ⇌ [Hf(HO₂)(OH)(H₂O)₄]²⁺ + 2 H₂O", "ωB97M-V's log₁₀ K of exchange": {"with 12 outer waters": 2.8, "with no outer waters": 2.2}, "ωB97M-V_free_energy_above_the_first_search's_form_with_no_outer_waters_kJ_per_mol": {"[Hf(OH)₂(H₂O)₆]²⁺": -6.1, "H₂O₂": 0.1, "[Hf(HO₂)(OH)(H₂O)₅]²⁺": 3.7}}, "species": [{"species": "[Hf(OH)₂(H₂O)₆]²⁺", "spin": "singlet", "coordination_number": 8, "shape": "dodecahedral", "bonds_to_the_centre": [{"donor": "OH", "B3LYP-D4_lengths_Å": [2.014, 2.015], "ωB97M-V_bond_orders": [0.83, 0.83]}, {"donor": "H₂O", "B3LYP-D4_lengths_Å": [2.299, 2.301, 2.313, 2.314, 2.368, 2.37], "ωB97M-V_bond_orders": [0.34, 0.34, 0.34, 0.34, 0.3, 0.3]}], "ωB97M-V_charges_e": {"Hf": 1.75, "H₂O, on average": 0.2, "OH, on average": -0.47}, "most_positive_proton": {"on": "O", "ωB97M-V_charge_e": 0.444, "B3LYP-D4_bond_length_Å": 0.971}, "ωB97M-V_levels_eV": {"highest filled": -10.858, "lowest empty": 0.367}, "ωB97M-V_dipole_D": 13.22, "ωB97M-V_SMD_solvation_energy_kJ_per_mol": -984.5, "CCSD_T1_diagnostic": 0.013, "B3LYP-D4_zero_point_energy_kJ_per_mol": 460.3, "symmetry_number": 1.0, "searched": {"relaxations by the learned potential": 264, "constitutions ranked by DFT": 10, "forms that DFT began to relax": 6}, "other_forms": [{"form": "[Hf(OH)₂(H₂O)₅]²⁺", "spin": "singlet", "shape": "pentagonal bipyramidal", "donors": {"H₂O": 5, "OH": 2}, "free_energy_above_it_with_no_outer_waters_kJ_per_mol": {"ωB97M-V": -10.1, "PBE0-D3(BJ)": -17.0, "r²SCAN-D4": -9.5, "LC-ωPBE-D3(BJ)": -16.7}}, {"form": "[Hf(OH)₂(H₂O)₄]²⁺", "spin": "singlet", "shape": "octahedral", "donors": {"OH": 2, "H₂O": 4}, "free_energy_above_it_with_no_outer_waters_kJ_per_mol": {"ωB97M-V": -8.2, "PBE0-D3(BJ)": -18.9, "r²SCAN-D4": -3.6, "LC-ωPBE-D3(BJ)": -21.2}}], "forms_compared_with_outer_waters": {"about": "Each is from its own search, and as DFT left it. Their free energies are by ωB97M-V and the learned potential's vibrations, and are unsure by about 10 kJ/mol. ", "forms": [{"form": "[Hf(OH)₂(H₂O)₆]²⁺", "spin": "singlet", "shape": "dodecahedral", "donors": {"H₂O": 6, "OH": 2}, "free_energy_kJ_per_mol": 0}, {"form": "[Hf(OH)₂(H₂O)₅]²⁺", "spin": "singlet", "shape": "capped trigonal prismatic", "donors": {"H₂O": 5, "OH": 2}, "free_energy_kJ_per_mol": 2}]}, "its_clusters_with_outer_waters": [{"hydrogen_bonds_given_to_the_outer_waters": 8, "hydrogen_bonds_taken_from_them": 2, "ωB97M-V_charge_on_them_e": 0.48, "B3LYP-D4_bonds_to_the_centre_Å": {"OH": [2.056, 2.064], "H₂O": [2.227, 2.276, 2.305, 2.316, 2.347, 2.364]}, "ωB97M-V_chemical_potential_less_that_with_no_outer_waters_kJ_per_mol": -42.9}, {"hydrogen_bonds_given_to_the_outer_waters": 10, "hydrogen_bonds_taken_from_them": 3, "ωB97M-V_charge_on_them_e": 0.54, "B3LYP-D4_bonds_to_the_centre_Å": {"OH": [2.065, 2.069], "H₂O": [2.242, 2.246, 2.3, 2.319, 2.34, 2.371]}, "ωB97M-V_chemical_potential_less_that_with_no_outer_waters_kJ_per_mol": -46.0}]}, {"species": "H₂O₂", "spin": "singlet", "the_ligands'_movable_protons_are_on": {"O": 2}, "most_positive_proton": {"on": "O", "ωB97M-V_charge_e": 0.427, "B3LYP-D4_bond_length_Å": 0.975}, "ωB97M-V_most_negative_donor's_charge_e": -0.43, "ωB97M-V_levels_eV": {"highest filled": -11.226, "lowest empty": 1.436}, "ωB97M-V_dipole_D": 2.77, "ωB97M-V_SMD_solvation_energy_kJ_per_mol": -37.8, "CCSD_T1_diagnostic": 0.012, "B3LYP-D4_zero_point_energy_kJ_per_mol": 68.7, "symmetry_number": 2, "searched": {"relaxations by the learned potential": 88, "constitutions ranked by DFT": 1, "forms that DFT began to relax": 1}, "its_clusters_with_outer_waters": [{"hydrogen_bonds_given_to_the_outer_waters": 2, "hydrogen_bonds_taken_from_them": 3, "ωB97M-V_charge_on_them_e": 0.06, "ωB97M-V_chemical_potential_less_that_with_no_outer_waters_kJ_per_mol": 17.4}, {"hydrogen_bonds_given_to_the_outer_waters": 2, "hydrogen_bonds_taken_from_them": 3, "ωB97M-V_charge_on_them_e": 0.05, "ωB97M-V_chemical_potential_less_that_with_no_outer_waters_kJ_per_mol": 14.0}, {"hydrogen_bonds_given_to_the_outer_waters": 2, "hydrogen_bonds_taken_from_them": 3, "ωB97M-V_charge_on_them_e": 0.04, "ωB97M-V_chemical_potential_less_that_with_no_outer_waters_kJ_per_mol": 11.1}]}, {"species": "[Hf(HO₂)(OH)(H₂O)₅]²⁺", "spin": "singlet", "coordination_number": 8, "shape": "distorted dodecahedral", "bonds_to_the_centre": [{"donor": "O of HO₂", "B3LYP-D4_lengths_Å": [2.087], "ωB97M-V_bond_orders": [0.6]}, {"donor": "OH of HO₂", "B3LYP-D4_lengths_Å": [2.32], "ωB97M-V_bond_orders": [0.28]}, {"donor": "OH", "B3LYP-D4_lengths_Å": [1.983], "ωB97M-V_bond_orders": [0.9]}, {"donor": "H₂O", "B3LYP-D4_lengths_Å": [2.248, 2.253, 2.262, 2.29, 2.293], "ωB97M-V_bond_orders": [0.39, 0.39, 0.37, 0.36, 0.35]}], "ωB97M-V_charges_e": {"Hf": 1.75, "HO₂": -0.44, "H₂O, on average": 0.22, "OH": -0.42}, "the_ligands'_movable_protons_are_on": {"O, bound to the centre": 1}, "most_positive_proton": {"on": "O", "ωB97M-V_charge_e": 0.45, "B3LYP-D4_bond_length_Å": 0.972}, "ωB97M-V_levels_eV": {"highest filled": -10.731, "lowest empty": 0.422}, "ωB97M-V_dipole_D": 5.59, "ωB97M-V_SMD_solvation_energy_kJ_per_mol": -961.8, "CCSD_T1_diagnostic": 0.0145, "B3LYP-D4_zero_point_energy_kJ_per_mol": 399.7, "symmetry_number": 1, "searched": {"relaxations by the learned potential": 396, "constitutions ranked by DFT": 60, "forms that DFT began to relax": 10}, "other_forms": [{"form": "[Hf(HO₂)(OH)(H₂O)₄]²⁺", "spin": "singlet", "shape": "pentagonal bipyramidal", "donors": {"OH of HO₂": 1, "O of HO₂": 1, "H₂O": 4, "OH": 1}, "the_ligands'_movable_protons_are_on": {"O, bound to the centre": 1}, "free_energy_above_it_with_no_outer_waters_kJ_per_mol": {"ωB97M-V": 3.4, "PBE0-D3(BJ)": -2.6, "r²SCAN-D4": 4.1, "LC-ωPBE-D3(BJ)": -3.0}}, {"form": "[Hf(O₂)(H₂O)₅]²⁺", "spin": "singlet", "shape": "pentagonal bipyramidal", "donors": {"O of O₂": 2, "H₂O": 5}, "free_energy_above_it_with_no_outer_waters_kJ_per_mol": {"ωB97M-V": 7.3, "PBE0-D3(BJ)": -1.1, "r²SCAN-D4": 3.9, "LC-ωPBE-D3(BJ)": 0.4}}], "B3LYP-D4_harmonic_wavenumbers_cm⁻¹": "34 73 80 101 105 121 132 140 148 151 158 169 179 197 204 219 222 254 279 282 294 297 310 320 337 346 361 385 397 440 496 582 590 592 615 629 633 651 909 1286 1540 1553 1572 1579 1581 3672 3734 3735 3736 3738 3740 3810 3813 3813 3816 3819 3848", "B3LYP-D4_atoms_Å": "Hf 0.000 0.000 0.000; O 2.052 -0.924 -0.561; O 2.036 0.453 -0.069; O 0.361 -1.332 1.781; O -0.056 2.153 -0.777; O -1.930 0.321 0.324; O -0.680 -2.060 -0.642; O -0.088 -0.034 -2.246; O 0.235 1.285 1.885; H 2.451 -1.434 0.171; H 0.002 -2.232 1.846; H 0.323 -0.929 2.665; H -0.790 2.704 -0.459; H 0.751 2.687 -0.685; H -2.435 1.074 0.658; H -1.507 -2.403 -0.264; H -0.048 -2.798 -0.660; H -0.563 -0.758 -2.690; H -0.307 0.793 -2.707; H 1.036 1.831 1.961; H -0.514 1.861 2.110", "forms_compared_with_outer_waters": {"about": "Each is from its own search, and as DFT left it. Their free energies are by ωB97M-V and the learned potential's vibrations, and are unsure by about 10 kJ/mol. ", "forms": [{"form": "[Hf(HO₂)(OH)(H₂O)₅]²⁺", "spin": "singlet", "shape": "dodecahedral", "donors": {"OH of HO₂": 1, "O of HO₂": 1, "H₂O": 5, "OH": 1}, "the_ligands'_movable_protons_are_on": {"O, bound to the centre": 1}, "free_energy_kJ_per_mol": 0}, {"form": "[Hf(HO₂)(OH)(H₂O)₄]²⁺", "spin": "singlet", "shape": "pentagonal bipyramidal", "donors": {"OH of HO₂": 1, "O of HO₂": 1, "H₂O": 4, "OH": 1}, "the_ligands'_movable_protons_are_on": {"O, bound to the centre": 1}, "free_energy_kJ_per_mol": 1}]}, "its_clusters_with_outer_waters": [{"hydrogen_bonds_given_to_the_outer_waters": 11, "hydrogen_bonds_taken_from_them": 3, "ωB97M-V_charge_on_them_e": 0.67, "B3LYP-D4_bonds_to_the_centre_Å": {"O of HO₂": [2.108], "OH of HO₂": [2.265], "OH": [2.07], "H₂O": [2.203, 2.244, 2.262, 2.262, 2.27]}, "ωB97M-V_chemical_potential_less_that_with_no_outer_waters_kJ_per_mol": -52.2}], "the_first_cluster's_B3LYP-D4_atoms_Å": "Hf 0.000 0.000 0.000; O 1.989 -1.014 -0.381; O 2.073 0.374 0.078; O -0.017 -1.219 1.835; O 0.039 2.098 -0.845; O -2.042 0.333 0.031; O -0.672 -2.068 -0.625; O 0.109 -0.120 -2.238; O 0.025 1.363 1.816; H 2.417 -1.558 0.369; H 0.201 -2.189 1.853; H 0.329 -0.838 2.681; H -0.691 2.711 -0.584; H 0.885 2.615 -0.733; H -2.485 0.816 -0.697; H -1.564 -2.323 -0.277; H -0.092 -2.868 -0.637; H -0.091 -1.008 -2.573; H -0.392 0.532 -2.824; H 0.741 2.034 1.947; H -0.839 1.777 2.048; O 3.177 -2.355 1.509; H 3.382 -1.652 2.152; H 2.455 -2.888 1.909; O 1.073 -0.384 4.179; H 1.210 -1.095 4.825; H 0.609 0.318 4.664; O -1.289 1.460 -3.794; H -2.026 1.749 -3.200; H -0.822 2.273 -4.041; O -2.566 2.122 1.943; H -3.242 1.930 2.610; H -2.562 1.362 1.296; O 0.847 -4.328 -0.670; H 0.421 -5.088 -1.096; H 1.732 -4.271 -1.067; O -2.044 3.747 -0.172; H -1.960 4.709 -0.087; H -2.335 3.404 0.704; O -3.195 2.032 -1.948; H -2.932 2.803 -1.393; H -4.138 2.143 -2.142; O 0.836 -3.743 1.996; H 0.803 -4.158 1.103; H 0.488 -4.393 2.625; O -3.202 -2.085 0.308; H -3.298 -2.309 1.246; H -2.931 -1.128 0.294; O 2.282 3.503 -0.453; H 2.336 3.434 0.530; H 2.171 4.448 -0.638; O 2.176 2.973 2.237; H 2.204 3.611 2.966; H 2.736 2.207 2.511; O 3.240 0.454 2.587; H 2.838 0.383 1.688; H 2.525 0.172 3.197"}], "run_times": ["a search by a learned potential (OrbMol-v2, with a cheap continuum), with single points by B3LYP-D4 in C-PCM water in PySCF, 5 runs (3 to 27 atoms): 18 to 468 s each on 8 vCPUs (AMD EPYC, Intel Xeon).", "relaxation of the likeliest forms by B3LYP-D4 in C-PCM water, in PySCF, 8 runs (17 to 27 atoms): 234 to 994 s each on 8 vCPUs (AMD EPYC, Intel Xeon).", "a search by a learned potential (OrbMol-v2, with a cheap continuum), with single points and forces by B3LYP-D4 in C-PCM water in PySCF, 3 runs (26 to 27 atoms): 287 to 577 s each on 8 vCPUs (AMD EPYC, Intel Xeon).", "relaxation of the likeliest forms by B3LYP-D4 in C-PCM water, in PySCF, 3 runs (3 to 4 atoms): 17 to 32 s each on 4 vCPUs (AMD EPYC).", "vibrations by B3LYP-D4 in C-PCM water, in PySCF, 3 runs (3 to 4 atoms): 5 to 9 s each on 4 vCPUs (AMD EPYC).", "def2-TZVPD single points in PySCF, in four functionals in SMD water, and in ωB97M-V also in C-PCM and a vacuum, 24 runs (3 to 24 atoms): 11 to 912 s each on 4 vCPUs (AMD EPYC, Intel Xeon).", "vibrations by B3LYP-D4 in C-PCM water, in PySCF, 13 runs (17 to 24 atoms): 217 to 681 s each on 16 vCPUs (AMD EPYC, Intel Xeon).", "a search of outer waters by a learned potential (OrbMol-v2, with a cheap continuum), 14 runs (40 to 59 atoms): 541 to 1,341 s each on 32 vCPUs (AMD EPYC).", "relaxation with outer waters by B3LYP-D4 in C-PCM water, in PySCF, 24 runs (40 to 59 atoms): 251 to 1,517 s each on 16 vCPUs (AMD EPYC, Intel Xeon).", "a search of outer waters by a learned potential (OrbMol-v2, with a cheap continuum), with a closed-shell stand-in for the centre, 10 runs (54 to 59 atoms): 885 to 1,881 s each on 32 vCPUs (AMD EPYC, Intel Xeon).", "def2-TZVPD single points in PySCF, in three functionals in SMD water, 5 runs (54 to 56 atoms): 1,365 to 1,495 s each on 16 vCPUs (AMD EPYC, Intel Xeon).", "def2-TZVPD single points in PySCF, in three functionals in SMD water, 5 runs (57 to 59 atoms): 721 to 1,282 s each on 32 vCPUs (AMD EPYC, Intel Xeon).", "vibrations with outer waters by B3LYP-D4 in C-PCM water, in PySCF, 17 runs (40 to 59 atoms): 796 to 2,808 s each on 32 vCPUs (AMD EPYC, Intel Xeon).", "def2-TZVPD single points in PySCF, in three functionals in SMD water, 4 runs (40 atoms): 771 to 1,223 s each on 8 vCPUs (AMD EPYC).", "a search by a learned potential (OrbMol-v2, with a cheap continuum), with single points by B3LYP-D4 in C-PCM water in PySCF, 2 runs (26 to 27 atoms): 244 to 393 s each on 16 vCPUs (AMD EPYC).", "a search by a learned potential (OrbMol-v2, with a cheap continuum), with single points and forces by B3LYP-D4 in C-PCM water in PySCF, 3 runs (23 to 27 atoms): 324 to 590 s each on 16 vCPUs (AMD EPYC)."]}